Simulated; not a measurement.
{"formula": "C18H12CuKN2O2", "space_group": "P-1", "property": "band gap", "method": {"name": "HSE06, without phonons or spin–orbit coupling, but for the values that name the coupling", "program": "dft", "known_error": "In our tests on 80 compounds of Cu or Ag, HSE06 missed the measured gap by 0.35 eV on average, and was usually too narrow."}, "notes": ["Coordinates of k are in the reciprocal axes of the conventional cell.", "The remaining notes are on the crystal's structure and ground state.", "r²SCAN binds monovalent Cu in oxides too weakly against divalent Cu and the metal, by about 0.1 eV for each Cu atom in our test against measurement. So it makes Cu₂O unstable against CuO and Cu, though the real one is stable."], "structure": {"cell": {"a": 7.269, "b": 10.277, "c": 10.845, "alpha": 72.31, "beta": 71.39, "gamma": 80.5}, "sites": [["K", "2i", 0.2396, 0.0781, 0.4853], ["Cu", "2i", 0.3267, 0.8218, 0.3399], ["C", "2i", 0.0066, 0.4455, 0.7635], ["C", "2i", 0.0423, 0.309, 0.266], ["C", "2i", 0.08, 0.4433, 0.1878], ["C", "2i", 0.0841, 0.7184, 0.603], ["C", "2i", 0.1357, 0.4671, 0.6315], ["C", "2i", 0.1723, 0.603, 0.5508], ["C", "2i", 0.1848, 0.9974, 0.1186], ["C", "2i", 0.1839, 0.1114, 0.0081], ["C", "2i", 0.2372, 0.3593, 0.5756], ["C", "2i", 0.297, 0.7354, 0.8984], ["C", "2i", 0.3047, 0.8523, 0.789], ["C", "2i", 0.3172, 0.207, 0.9698], ["C", "2i", 0.36, 0.3895, 0.4463], ["C", "2i", 0.3831, 0.5264, 0.3721], ["C", "2i", 0.415, 0.7129, 0.9815], ["C", "2i", 0.4416, 0.0717, 0.1556], ["C", "2i", 0.4325, 0.9531, 0.7591], ["C", "2i", 0.4501, 0.1908, 0.0452], ["O", "2i", 0.1227, 0.8418, 0.5277], ["O", "2i", 0.4491, 0.0623, 0.6574], ["N", "2i", 0.2949, 0.6311, 0.4221], ["N", "2i", 0.3111, 0.9762, 0.1896], ["H", "2i", -0.0247, 0.342, 0.8238], ["H", "2i", 0.0819, 0.9201, 0.1507], ["H", "2i", 0.0763, 0.123, 0.9552], ["H", "2i", 0.1077, 0.2235, 0.224], ["H", "2i", 0.1798, 0.4583, 0.0867], ["H", "2i", 0.194, 0.6615, 0.9166], ["H", "2i", 0.21, 0.8643, 0.726], ["H", "2i", 0.2243, 0.2544, 0.6382], ["H", "2i", 0.3179, 0.2961, 0.8846], ["H", "2i", 0.4075, 0.6219, 0.0655], ["H", "2i", 0.4472, 0.3109, 0.4002], ["H", "2i", 0.4797, 0.5512, 0.2702]], "relaxed_in": "r²SCAN+rVV10", "starting_structure": "a measured one from the Crystallography Open Database"}, "values": {"band_gap_eV": 2.29, "gap_type": "indirect", "valence_top_at": "zone-boundary point k = (0.5, 0, 0.5)", "conduction_bottom_at": "Γ", "least_direct_gap_eV": 2.33, "least_direct_gap_at": "Γ", "band_gap_with_spin_orbit_eV": 2.28}, "ground_state": {"method": "r²SCAN+rVV10", "program": "dft", "energy_above_hull_meV_per_atom": 196, "band_gap_eV": 1.4, "magnetic_order": "none"}, "notes_on_the_results": {"notes": ["The gap with spin–orbit coupling is HSE06's, less the 0.01 eV that the coupling takes from the gap in r²SCAN on this structure.", "The remaining notes are on the crystal's structure and ground state.", "Its volume ends 6% smaller than in the measured structure from which it began. The calculation leaves out thermal and zero-point expansion."]}, "run_times": {"this_property": ["HSE06 single point with band energies (72 atoms, 12 k-points, bands at 6 k-points): 43 s on 32 vCPUs (AMD EPYC).", "r²SCAN single point, 2 runs (72 atoms): 16 s (18 k-points) and 30 s (60 k-points) on 16 vCPUs (AMD EPYC).", "r²SCAN single point with band energies, 2 runs (72 atoms, 18 k-points): 21 s (bands at 29 k-points) and 44 s (bands at 83 k-points) on 16 vCPUs (AMD EPYC).", "r²SCAN+SOC single point with band energies (72 atoms, 18 k-points, with a search for the band edges over many further k-points): 43 s on 16 vCPUs (AMD EPYC).", "Together these used 64 vCPU-minutes.", "Of these, the runs added for a study of the band edges with spin–orbit coupling (methods run: r²SCAN, r²SCAN+SOC) used 41 vCPU-minutes.", "A calculation may also rest on runs that weren't added for it."]}}